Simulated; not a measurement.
{"formula": "HfAu2Zn3", "space_group": "P6/mmm", "property": "Mössbauer parameters", "of": {"nucleus": "197Au"}, "method": {"name": "r²SCAN", "program": "dft", "known_error": "Those of linear gold(I) were 11 to 38% too small, and those of square-planar gold(III) up to 1.9 mm/s off, most of all where the measured one is near zero."}, "notes": ["Spin–orbit coupling is left out, which can move the gradients at and beside Hf and Au. In our tests it moved some heavy elements' by next to nothing, and Bi's in Bi₂Se₃ by over half.", "The line was fitted to shifts from −1.47 to +2.45 mm/s, so one outside that range may be further off."], "values": {"sites": {"Au": {"isomer_shift_mm_per_s": null, "quadrupole_splitting_mm_per_s": -1.02, "Vzz_1e21_V_per_m2": -9.64, "asymmetry": 0, "Vzz_axis": "along c"}}}, "structure": {"cell": {"a": 5.1, "c": 4.432}, "sites": [["Hf", "1a", 0, 0, 0], ["Au", "2c", "1/3", "2/3", 0], ["Zn", "3g", 0.5, 0, 0.5]], "relaxed_in": "r²SCAN", "starting_structure": "a calculated one from the Alexandria database"}, "ground_state": {"method": "r²SCAN", "program": "dft", "energy_above_hull_meV_per_atom": 77, "magnetic_order": "none"}, "notes_on_the_results": {"notes": ["The parameters are for atoms at rest. Velocities are for the γ ray of 77.3 keV. The splitting has the sign of eQVzz, for the ground level's tabulated quadrupole moment Q of +547 mb (Stone, IAEA, INDC(NDS)-0833, 2021).", "At Au the isomer shift comes out as +2.98 mm/s.", "By Löwdin's projections in the DFT code, Au's d orbitals hold 9.64 electrons, and dxy + dx²−y² − (dxz + dyz)/2 − dz² is −0.06, with z along the axis of Vzz. These counts move charge from anions to cations, so they compare only between sites with like neighbours, and to about 0.03 electron. A positive imbalance makes Vzz more positive, but uneven p orbitals, which aren't counted, often outweigh it.", "The isomer shift is against a source in Pt, from the density at the nucleus by a straight line that is fitted to the measured shifts of 12 sites. It misses those by nearly a fifth of their range, so the shift isn't given as a value."]}, "run_times": {"this_property": ["r²SCAN single point with electric field gradients (6 atoms, 4,864 k-points): 50 s on 4 vCPUs (Intel Xeon).", "r²SCAN single point with electric field gradients on a coarser k-mesh as a check (6 atoms, 2,366 k-points): 18 s on 4 vCPUs (Intel Xeon).", "r²SCAN single point (6 atoms, 1,100 k-points): 11 s on 4 vCPUs (Intel Xeon).", "Together these used 5.3 vCPU-minutes."]}}